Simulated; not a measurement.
{"formula": "Ba2Au3Ga4Bi", "space_group": "P-4m2", "property": "optical response and colour of a metal", "method": {"name": "r²SCAN", "program": "dft", "known_error": "In our tests on 21 metals, its reflectance near 633 nm missed the measured one by 4 percentage points in the median, but by 19 to 28 in copper, TiN and AuAl₂, and in an earlier test by 38 in VN."}, "notes": ["The spectrum is that of independent particles, without local fields or spin–orbit coupling. The free electrons' damping isn't calculated, but taken as 0.1 eV. The transitions between bands are smeared by 0.1 eV, and their lifetimes, which would smooth peaks and dips, are left out.", "A reflectance is a flat surface's at normal incidence, and the colour is that of its mirror reflection in daylight. They and ε are means over polarisations. The film is free-standing and has that mean ε, and the sunlight is AM1.5G. The sphere is far smaller than the wavelength, and a value for a range is a mean over photon energy.", "r²SCAN puts the filled d bands of Au too high, so any transitions from them begin too low, in a true metal by some tenths of an eV.", "The lowest plasmon is taken as the first energy at which ε₁ rises through zero with an ε₂ under 2, or under 5 if that zero is sharp. The strongest peak of energy loss can lie far higher. Over 8 eV ε₁ often grazes zero, so the plasmon can be many eV wide, and another zero could have counted. Its energy hasn't been tested against measurement."], "values": {"unscreened_plasma_energy_of_free_electrons_eV": 3.38, "least_unscreened_plasma_energy_over_polarisations_eV": 1.87, "polarisation_of_plasmon_and_onset": "across c", "lowest_plasmon_eV": 11.25, "interband_onset_eV": null, "reflectance_percent": {"450 nm": 54, "550 nm": 56, "633 nm": 57, "650 nm": 57}, "permittivity_at_633_nm": {"ε1": -3.8, "ε2": 20}, "interband_ε2": {"0.5 eV": 66, "0.75 eV": 65, "1 eV": 44, "1.25 eV": 31, "1.5 eV": 27, "2 eV": 20, "3 eV": 13, "5 eV": 5.7}, "plasmonic_quality_−ε1/ε2_at_633_nm": 0.19, "colour_CIELAB": {"L*": 80, "a*": 1, "b*": 2, "C*": 2}, "sunlight_absorbed_by_an_opaque_piece_percent": 38, "daylight_through_a_10_nm_film_percent": 25, "width_of_hyperbolic_range_eV": 0.0, "absorption_of_a_small_sphere_in_water_um2_per_um3": {"400 to 700 nm": 17, "700 to 1350 nm": 5.0}, "mean_interband_ε2_from_800_to_2500_nm": 46}, "structure": {"cell": {"a": 4.689, "c": 10.988}, "sites": [["Ba", "2g", 0, 0.5, 0.2597], ["Au", "1a", 0, 0, 0], ["Au", "2g", 0, 0.5, 0.6147], ["Ga", "1c", 0.5, 0.5, 0.5], ["Ga", "1d", 0, 0, 0.5], ["Ga", "2g", 0, 0.5, 0.8508], ["Bi", "1b", 0.5, 0.5, 0]], "relaxed_in": "r²SCAN", "starting_structure": "a calculated one from the Alexandria database"}, "ground_state": {"method": "r²SCAN", "program": "dft", "energy_above_hull_meV_per_atom": 51, "magnetic_order": "none"}, "notes_on_the_results": {"notes": ["The free electrons' plasma energy is 3.38 eV (3.9 across c and 1.9 along c). The plasmon is given for light polarised across c, where the crystal conducts best. With the transitions between bands, the lowest plasmon lies at 11.25 eV, where that polarisation's ε₁ rises through zero and ε₂, with the free electrons' part, is 1.0.", "For light polarised across c, the ε₂ of the transitions between bands is already over 1 at 0.3 eV, the lowest energy that is looked at, so no onset is given. A clear window, in which it stays under 1 just above the plasmon, is looked for only where the plasmon lies under 5 eV.", "At 633 nm, by axis, ε is −5.8 + 23i across c and 0.20 + 16i along c. Depending on the polarisation, it reflects 61% across c and 50% along c, a contrast of 11 points.", "The absorption of a small sphere of it in water has no strong, clear peak between 0.5 and 5 eV, but rises to 83 μm² per μm³ by 5 eV. The sphere's plasmon needs ε₁ near −3.5 and a small ε₂.", "From 0.3 eV, the lowest energy that is looked at, to 0.87 eV, ε₁ is negative for one polarisation and positive for another, and that is the widest of several such stretches. But to count as hyperbolic it has to be larger in size than ε₂ in both, and no such range is 0.05 eV wide. Within that stretch it comes nearest at 0.30 eV, where ε is −84 + 136i across c and 29 + 87i along c."]}, "run_times": {"this_property": ["r²SCAN single point with independent-particle optics (10 atoms, 256 k-points, 128-point k-mesh for the optics, 152 bands, k·p interpolation between the k-points): 1.8 min on 4 vCPUs (AMD EPYC)."]}}